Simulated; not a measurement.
{"formula": "Rb2ZrCl4F2", "space_group": "C2/m", "property": "Bader charges", "method": {"name": "r²SCAN+rVV10, with Bader's analysis of the density", "program": "our DFT code", "known_error": "In our tests on over 100 crystals, our DFT code's and VASP's mean charges of an element differed by 0.01 e in the median, and by about 0.3 e at most, in perchlorates, where our DFT code's match a calculation with all the electrons."}, "notes": ["A Bader charge is not an oxidation state: in a salt it's usually smaller, and in an alloy it also counts how the atoms share the space.", "Our own script averages the atoms' charges, and gives any maximum of the density on a bond between two like atoms of a non-metal or metalloid to those atoms.", "The remaining notes are on the crystal's structure and ground state.", "The gap of a halide in r²SCAN+rVV10 is typically 25 to 35% too narrow, by our tests."], "values": {"mean_charges_e": {"Rb": 0.89, "Zr": 2.62, "Cl": -0.72, "F": -0.76}, "mean_basin_volumes_Å3": {"Rb": 26.6, "Zr": 10.9, "Cl": 30.8, "F": 17.2}}, "structure": {"cell": {"a": 11.298, "b": 7.149, "c": 5.587, "beta": 100.84}, "sites": [["Rb", "4i", 0.3326, 0, 0.6758], ["Zr", "2a", 0, 0, 0], ["Cl", "8j", 0.0998, 0.2497, 0.7976], ["F", "4i", 0.1395, 0, 0.2735]], "relaxed_in": "r²SCAN+rVV10", "starting_structure": "a calculated one, made by putting other elements into a structure from the Materials Project or the Crystallography Open Database and relaxing it with the learned potential PET-OMat"}, "ground_state": {"method": "r²SCAN+rVV10", "program": "our DFT code", "energy_above_hull_meV_per_atom": 24, "magnetic_order": "none"}, "run_times": {"this_property": ["Our DFT code, r²SCAN+rVV10 single point with Bader charges (9 atoms, 192 k-points): 13 s on 4 vCPUs (AMD EPYC)."]}}